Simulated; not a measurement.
{"formula": "Co5GaS8", "space_group": "F-43m", "property": "phonon spectrum", "method": {"name": "harmonic phonons by finite displacements in r²SCAN", "program": "Our DFT code for the forces and phonopy 4.13 for the interpolation, with our own scripts for the force constants and sums", "known_error": "In our tests of r²SCAN, 11 of 136 crystals with a measured structure had an imaginary mode, and in 7 crystals whose lowest mode was at 20i to 73i cm⁻¹, VASP's lay within 9 cm⁻¹ of it."}, "notes": ["The force constants are from frozen waves at 4 distinct wavevectors, on a superlattice that is at least 13 Å across. The softest waves were calculated again with more k-points.", "Its magnetic state has less symmetry than its space group, as has any distortion that comes with it, which can split modes, and where it makes two kinds of one named point, the softer is listed.", "The electrons are smeared by 0.15 eV, which weakens any anomaly that comes from the Fermi surface.", "The zone's boundary is listed only where a wave doubles the cell.", "The k-points can move a metal's low modes far: in our tests a denser mesh raised one by half in one metal, and made a large imaginary one real in another.", "The dispersion's lines are in the reciprocal axes of the conventional cell, and run from Γ up to the wave that doubles the primitive cell. A point with * is interpolated, which is least sure for the lowest branches, and can make a real mode imaginary. The moments make some equivalent directions unlike. Each line is only one of those, and its indices don't say which.", "A negative frequency is an imaginary one.", "The remaining notes are on the crystal's structure and ground state.", "r²SCAN's large moments can open a gap in a chalcogenide or pnictide of Fe, Co or Ni that is really a metal, as FeSe is, though a real gap may also be over twice as wide.", "r²SCAN can choose the wrong magnetic order, or give one to a crystal that really has none."], "caution": "Some of these results are doubtful; see the notes after them.", "values": {"has_imaginary_modes": true, "most_imaginary_frequency_cm-1": -35, "most_imaginary_at": "X", "highest_frequency_cm-1": 417, "optical_frequencies_at_gamma_cm-1": [121, 121, 139, 142, 142, 168, 168, 170, 177, 251, 251, 255, 255, 261, 261, 261, 265, 282, 282, 311, 311, 319, 335, 340, 340, 343, 343, 350, 358, 365, 365, 371, 376, 376, 378, 389, 389, 393, 413], "frequencies_at_zone_boundary_cm-1": {"X": [-35, 101, 116, 116, 145, 146, 160, 163, 180, 184, 194, 203, 204, 211, 218, 222, 257, 257, 281, 287, 292, 294, 301, 303, 306, 326, 331, 334, 337, 340, 351, 356, 358, 362, 363, 371, 374, 374, 380, 383, 384, 417], "L": [-16, 77, 97, 117, 125, 147, 158, 158, 163, 173, 201, 202, 213, 213, 218, 249, 258, 270, 278, 279, 285, 294, 296, 303, 309, 326, 331, 336, 338, 345, 349, 351, 360, 360, 370, 373, 378, 379, 384, 384, 387, 417]}, "dispersion_cm-1": {"(ζ, 0, 0)": {"ζ = 0": [0, 0, 0, 121, 121, 139, 142, 142, 168, 168, 170, 177, 251, 251, 255, 255, 261, 261, 261, 265, 282, 282, 311, 311, 319, 335, 340, 340, 343, 343, 350, 358, 365, 365, 371, 376, 376, 378, 389, 389, 393, 413], "ζ = 1/2*": [45, 56, 91, 102, 131, 144, 151, 151, 167, 171, 179, 184, 230, 235, 240, 246, 251, 271, 275, 278, 285, 290, 294, 309, 313, 332, 336, 338, 342, 346, 347, 355, 361, 362, 369, 374, 375, 377, 386, 386, 389, 415], "ζ = 1": [-35, 101, 116, 116, 145, 146, 160, 163, 180, 184, 194, 203, 204, 211, 218, 222, 257, 257, 281, 287, 292, 294, 301, 303, 306, 326, 331, 334, 337, 340, 351, 356, 358, 362, 363, 371, 374, 374, 380, 383, 384, 417]}, "(ζ, ζ, 0)": {"ζ = 0": [0, 0, 0, 121, 121, 139, 142, 142, 168, 168, 170, 177, 251, 251, 255, 255, 261, 261, 261, 265, 282, 282, 311, 311, 319, 335, 340, 340, 343, 343, 350, 358, 365, 365, 371, 376, 376, 378, 389, 389, 393, 413], "ζ = 1/2*": [-18, 85, 99, 125, 133, 144, 151, 158, 161, 175, 181, 199, 209, 230, 235, 243, 249, 271, 276, 281, 285, 291, 296, 303, 308, 328, 333, 335, 341, 345, 349, 353, 357, 361, 370, 372, 377, 378, 384, 384, 387, 417], "ζ = 1": [-35, 101, 116, 116, 145, 146, 160, 163, 180, 184, 194, 203, 204, 211, 218, 222, 257, 257, 281, 287, 292, 294, 301, 303, 306, 326, 331, 334, 337, 340, 351, 356, 358, 362, 363, 371, 374, 374, 380, 383, 384, 417]}, "(ζ, ζ, ζ)": {"ζ = 0": [0, 0, 0, 121, 121, 139, 142, 142, 168, 168, 170, 177, 251, 251, 255, 255, 261, 261, 261, 265, 282, 282, 311, 311, 319, 335, 340, 340, 343, 343, 350, 358, 365, 365, 371, 376, 376, 378, 389, 389, 393, 413], "ζ = 1/4*": [6, 48, 88, 113, 123, 138, 145, 155, 163, 167, 180, 185, 236, 237, 240, 252, 259, 267, 269, 273, 285, 289, 299, 309, 311, 333, 335, 340, 340, 348, 349, 354, 360, 363, 372, 373, 375, 379, 386, 388, 390, 415], "ζ = 1/2": [-16, 77, 97, 117, 125, 147, 158, 158, 163, 173, 201, 202, 213, 213, 218, 249, 258, 270, 278, 279, 285, 294, 296, 303, 309, 326, 331, 336, 338, 345, 349, 351, 360, 360, 370, 373, 378, 379, 384, 384, 387, 417]}}, "density_of_states": {"bin_width_cm-1": 25, "percent_of_modes": [1, 2, 1, 2, 4, 5, 8, 5, 4, 6, 5, 10, 6, 13, 14, 11, 2], "percent_imaginary": 0.5}, "mean_frequency_cm-1": null, "zero_point_energy_meV_per_atom": null, "vibrational_entropy_J_per_K_mol_atoms": null, "isochoric_heat_capacity_J_per_K_mol_atoms": null}, "structure": {"cell": {"a": 9.525}, "sites": [["Co", "4a", 0, 0, 0], ["Co", "16e", 0.6275, 0.6275, 0.6275], ["Ga", "4c", 0.25, 0.25, 0.25], ["S", "16e", 0.3887, 0.3887, 0.3887], ["S", "16e", 0.8626, 0.8626, 0.8626]], "relaxed_in": "r²SCAN", "starting_structure": "a calculated one from the Alexandria database"}, "ground_state": {"method": "r²SCAN", "program": "our DFT code", "energy_above_hull_meV_per_atom": 20, "magnetic_order": "antiferromagnetic"}, "notes_on_the_results": {"notes": ["There are imaginary modes at 2 of the 4 wavevectors that were calculated. The lowest calculated mode is 35i cm⁻¹ at X. It has 52% of its kinetic energy on Co and 47% on S, and moves the atoms mostly across the wavevector. S moves furthest. So in r²SCAN the crystal would distort at 0 K, but that functional can invent such a mode in a magnetic metal. In our test it gave a stable ferromagnet (hcp Co) a mode of about 250i cm⁻¹ in two codes, where PBEsol has a real one at 266 cm⁻¹.", "The sums over the modes don't count as values, since they need every mode to be real. With every imaginary mode, which is 0.5% of all, taken as a real one of the same size, the sums over the zone give a mean frequency of 269 cm⁻¹, a zero-point energy of 50.0 meV per atom, and at 298 K an entropy of 23.1 and a heat capacity of 21.4 J/(K·mol of atoms). The lowest gap in the spectrum runs from 393 to 413 cm⁻¹.", "It's calculated as a metal, without LO–TO splitting, so if the real crystal has a gap, the top of each band of modes may be too low.", "The forces are those of its calculated antiferromagnetic order at 0 K.", "The remaining notes are on the crystal's structure and ground state.", "The Co ions lie on a symmetry axis and, by a rough count from the net moment, may have their d level partly filled. Uniform strains that split it led to no clearly lower state, but no run started from a Jahn–Teller distortion that alternates from ion to ion. So r²SCAN could have missed a gap that needs such a distortion, or an order of the orbitals or charges.", "In its magnetic order, a distortion strains the crystal by up to 0.6% and shifts atoms by up to 0.04 Å, which is averaged out in the structure that is given."]}, "run_times": {"this_property": ["Our DFT code, r²SCAN single point, 135 runs (spin-polarised): from 31 s (28 atoms, 108 k-points) to 7.6 min (56 atoms, 128 k-points) on 16 vCPUs, summing to 8.4 h.", "phonopy, phonon spectrum and thermal properties from given force constants (14 atoms): 3 s on 4 vCPUs (AMD EPYC).", "phonopy, phonon density of states from given force constants (14 atoms): 2 s on 4 vCPUs (AMD EPYC).", "phonopy, phonon dispersion from given force constants (14 atoms): 1 s on 4 vCPUs (AMD EPYC).", "Together these used 134 vCPU-hours."]}}